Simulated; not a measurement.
{"formula": "CuBeGaSe3", "space_group": "Cm", "property": "electric field gradients and quadrupole couplings", "method": {"name": "r²SCAN", "program": "dft", "known_error": "In our tests on 74 crystals, 83 quadrupole couplings of various elements lay typically 10% from the measured ones, and within 25% four times in five, though small ones can be far off."}, "notes": ["The gradients are for atoms at rest. Vzz is the tensor's principal value of largest size. A coupling is the size of eQVzz/h, for the isotope's tabulated quadrupole moment Q (Stone, IAEA, INDC(NDS)-0833, 2021). A site's number counts its element's sites in the structure's order.", "The remaining notes are on the crystal's structure and ground state.", "r²SCAN puts Cu's and Ag's filled d levels too high, so such a compound's gap is typically 0.6 to 1.1 eV too narrow, and can close."], "caution": "Some of these results are doubtful; see the notes after them.", "structure": {"cell": {"a": 12.736, "b": 3.841, "c": 5.482, "beta": 115.42}, "sites": [["Cu", "2a", 0, 0, 0], ["Be", "2a", 0.3395, 0, 0.3417], ["Ga", "2a", 0.6694, 0, 0.6829], ["Se", "2a", 0.1771, 0, 0.4139], ["Se", "2a", 0.4933, 0, 0.7338], ["Se", "2a", 0.8373, 0, 0.1153]], "relaxed_in": "r²SCAN", "starting_structure": "a calculated one, made by putting other elements into a structure from the Materials Project or the Crystallography Open Database and relaxing it with the learned potential PET-OMat"}, "values": {"sites": {"Cu": {"Vzz_1e21_V_per_m2": 2.24, "asymmetry": 0.09, "Vzz_axis": "at 86° to its shortest bond (to Se)", "isotope": "63Cu", "quadrupole_coupling_size_MHz": 11.9, "highest_NQR_line_MHz": 5.96}, "Be": {"Vzz_1e21_V_per_m2": -0.136, "asymmetry": 0.96, "isotope": "9Be", "quadrupole_coupling_size_MHz": 0.174, "highest_NQR_line_MHz": 0.099}, "Ga": {"Vzz_1e21_V_per_m2": -3.18, "asymmetry": 0.74, "isotope": "69Ga", "quadrupole_coupling_size_MHz": 13.1, "highest_NQR_line_MHz": 7.15}, "Se1": {"Vzz_1e21_V_per_m2": -14.7, "asymmetry": 0.54}, "Se2": {"Vzz_1e21_V_per_m2": 19.3, "asymmetry": 0.51}, "Se3": {"Vzz_1e21_V_per_m2": 13.9, "asymmetry": 0.62}}}, "ground_state": {"method": "r²SCAN", "program": "dft", "energy_above_hull_meV_per_atom": 27, "magnetic_order": "none"}, "notes_on_the_results": {"notes": ["By Löwdin's projections, Cu's d orbitals hold 9.84 electrons, and dxy + dx²−y² − (dxz + dyz)/2 − dz² is +0.01, with z along the axis of Vzz. These counts move charge from anions to cations, so they compare only between sites with like neighbours, and to about 0.03 electron. A positive imbalance makes Vzz more positive, but uneven p orbitals, which aren't counted, often outweigh it.", "Where the asymmetry is near 1, Vzz's sign and axis say little."]}, "run_times": {"this_property": ["r²SCAN single point with electric field gradients (6 atoms, 320 k-points): 20 s on 4 vCPUs (AMD EPYC).", "r²SCAN single point (6 atoms, 320 k-points): 27 s on 4 vCPUs (AMD EPYC).", "Together these used 3.1 vCPU-minutes."]}}